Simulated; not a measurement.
{"material": "amorphous Zn₀.₆Sc₀.₄O₁.₀₃N₀.₁₁ on GaN", "family": "amorphous insulators on GaN and silicon carbide", "design": {"channel": "GaN", "host": "Zn", "guest": "Sc", "share": 0.4, "nitrogen": 0.1}, "what": "one cell of amorphous Zn₀.₆Sc₀.₄O₁.₀₃N₀.₁₁", "formula": "Sc23Zn35N7O59", "method": "Quenched from the melt with the learned potential PET-MAD, which also gave the vibrations, and relaxed with its cell in r²SCAN (our DFT code). The gap with vibrations is from one snapshot, so its difference from the gap at rest is noisy. A gap is at Γ. It passes over one filled level for every 20 anions, and up to as many empty ones that are spread over fewer than ten atoms. The optical permittivity is from r²SCAN in VASP.", "check_against_measurements": {"summary": "Barriers for holes were compared with 18 photoemission values from three groups, mostly of simple oxides on GaN. A change of insulator within one group's values was 0.63 eV off, against 1.03 eV for predicting no change, but among the metal oxides alone it was hardly better than predicting no change. Barriers for electrons failed the same check (1.6 eV off, no better than no change), and oxynitrides, the interface's own dipole and the other properties are unchecked.", "properties": {"barrier for holes": {"bar": "missed, with an error in a change of 0.63 eV, where 0.5 was allowed and predicting no change gives 1.03", "least_change_taken_as_resolved": "0.65 eV"}}, "failed": {"barrier for electrons": "an error in a change of 1.63 eV, against a bar of 0.50 and 1.60 for predicting no change"}}, "known_limit": "Against 12 measured cases on GaN and SiC, ten of this method's conduction edges were within about 0.8 eV, as often high as low. MgO's was about 3 eV too low, and that of an oxide of Al and Ti 1.5 eV too high. So a change in the barrier for electrons between insulators was no better than predicting none.", "caveats": ["By our own rule, a cell is partly crystallised if its cations' strongest Bragg peak is over half a perfect crystal's. Glassy ones have 0.15 to 0.4 of it, and some lie between.", "The hybrid's gaps of these glasses can miss those of real films by about 2 eV either way. Silica's is 9.9 eV against a measured 8.9 (Afanas'ev and Stesmans, 2000), and MgO's barriers on GaN are 2.3 eV for holes and 0.1 for electrons, against a measured 1.2 and 2.8 (Supardan and colleagues, 2019)."], "quench_ps": 15.3, "partly_crystallised": false, "density_g_cm3": 4.669, "optical_permittivity_zz": 4.391, "gap_ev": {"r2scan": 2.211, "hse06": 3.192, "dielectric_dependent_pbe0": 3.729, "dielectric_dependent_pbe0_with_vibrations": 3.603}, "cations": {"Sc": {"anions_around": 5.435, "median_bond_angstrom": 2.09}, "Zn": {"anions_around": 3.914, "median_bond_angstrom": 1.977}}, "largest_force_left_ev_angstrom": 0.028, "structure_from_learned_potential": {"lattice_angstrom": [[11.551, 0.0, 0.0], [0.0, 11.551, 0.0], [0.0, 0.0, 11.551]], "sites_fractional": [["Sc", 0.6724, 0.9619, 0.5185], ["O", 0.8332, 0.9216, 0.4528], ["Zn", 0.8845, 0.1728, 0.6329], ["O", 0.969, 0.0936, 0.5118], ["Zn", 0.904, 0.7815, 0.8731], ["Sc", 0.2021, 0.3143, 0.3148], ["O", 0.1094, 0.4439, 0.7656], ["Zn", 0.6477, 0.6373, 0.5557], ["Zn", 0.8663, 0.2619, 0.9015], ["Zn", 0.3676, 0.37, 0.5088], ["Zn", 0.4527, 0.1129, 0.6115], ["O", 0.3576, 0.2896, 0.9343], ["O", 0.1554, 0.1056, 0.0377], ["O", 0.5437, 0.4192, 0.5225], ["Zn", 0.394, 0.4453, 0.2074], ["Sc", 0.8524, 0.4146, 0.6423], ["Zn", 0.9636, 0.9256, 0.5714], ["O", 0.6166, 0.8697, 0.3553], ["Sc", 0.8692, 0.0258, 0.8398], ["Zn", 0.2208, 0.574, 0.3349], ["N", 0.8806, 0.7221, 0.2669], ["Zn", 0.8602, 0.0805, 0.3877], ["O", 0.9806, 0.8022, 0.0256], ["O", 0.9003, 0.8821, 0.7293], ["O", 0.7478, 0.8573, 0.9112], ["Zn", 0.59, 0.7047, 0.269], ["O", 0.529, 0.2572, 0.7108], ["Zn", 0.5634, 0.4844, 0.3679], ["O", 0.7502, 0.2764, 0.6056], ["O", 0.948, 0.5533, 0.0537], ["Zn", 0.4703, 0.1617, 0.1259], ["O", 0.359, 0.4116, 0.6813], ["O", 0.863, 0.4122, 0.8229], ["Zn", 0.56, 0.5885, 0.0301], ["O", 0.8949, 0.6332, 0.7972], ["O", 0.8943, 0.2918, 0.0657], ["O", 0.7078, 0.5183, 0.6584], ["N", 0.5002, 0.0042, 0.0214], ["O", 0.0321, 0.7783, 0.5029], ["Sc", 0.6181, 0.8456, 0.0274], ["Zn", 0.6661, 0.1764, 0.7435], ["O", 0.7181, 0.9537, 0.1379], ["O", 0.0171, 0.9739, 0.2121], ["Zn", 0.7688, 0.7959, 0.3661], ["Sc", 0.2116, 0.7607, 0.8471], ["Sc", 0.0055, 0.5179, 0.8876], ["Zn", 0.9717, 0.6734, 0.6385], ["Sc", 0.5411, 0.4349, 0.6893], ["Sc", 0.7526, 0.2951, 0.1988], ["Zn", 0.3701, 0.936, 0.1088], ["O", 0.092, 0.4567, 0.3109], ["O", 0.6727, 0.6818, 0.1119], ["Zn", 0.4679, 0.9782, 0.8634], ["O", 0.6465, 0.3423, 0.3277], ["O", 0.4882, 0.9719, 0.5251], ["Sc", 0.1974, 0.7895, 0.5676], ["O", 0.6533, 0.8009, 0.5941], ["O", 0.3851, 0.07, 0.7569], ["Zn", 0.152, 0.0115, 0.2897], ["Sc", 0.4815, 0.6718, 0.8191], ["O", 0.1307, 0.6352, 0.943], ["O", 0.2031, 0.187, 0.6943], ["O", 0.3057, 0.8398, 0.7081], ["O", 0.4864, 0.7404, 0.9779], ["Sc", 0.6211, 0.2634, 0.4757], ["Sc", 0.22, 0.0088, 0.7306], ["O", 0.1276, 0.6937, 0.7061], ["Sc", 0.4327, 0.8899, 0.3499], ["Sc", 0.2247, 0.2605, 0.0491], ["N", 0.9567, 0.1668, 0.788], ["O", 0.4422, 0.2146, 0.48], ["O", 0.321, 0.6123, 0.828], ["Zn", 0.3507, 0.2541, 0.7683], ["Zn", 0.6475, 0.0249, 0.2735], ["O", 0.1281, 0.9203, 0.8476], ["Zn", 0.2535, 0.5208, 0.9751], ["O", 0.2097, 0.5894, 0.521], ["Zn", 0.3718, 0.136, 0.3524], ["Sc", 0.0014, 0.4135, 0.1515], ["N", 0.3963, 0.5288, 0.0695], ["Zn", 0.0699, 0.2836, 0.7495], ["Zn", 0.7075, 0.8651, 0.7431], ["Zn", 0.0746, 0.6782, 0.0958], ["O", 0.1586, 0.9726, 0.5764], ["Sc", 0.1085, 0.9423, 0.0133], ["O", 0.5311, 0.8443, 0.7811], ["Sc", 0.233, 0.5349, 0.6932], ["Sc", 0.1257, 0.1722, 0.536], ["O", 0.6208, 0.2336, 0.1064], ["Sc", 0.465, 0.8257, 0.6176], ["N", 0.3738, 0.4862, 0.3653], ["Sc", 0.9793, 0.1445, 0.1244], ["O", 0.8511, 0.1583, 0.2449], ["O", 0.2033, 0.1418, 0.3767], ["O", 0.9304, 0.0194, 0.0081], ["O", 0.1998, 0.3319, 0.4875], ["Zn", 0.3566, 0.7037, 0.0963], ["O", 0.1528, 0.6934, 0.2416], ["O", 0.3388, 0.2714, 0.1942], ["Zn", 0.4656, 0.4108, 0.943], ["O", 0.2933, 0.9437, 0.2603], ["O", 0.7369, 0.1417, 0.891], ["O", 0.484, 0.0582, 0.2646], ["O", 0.9242, 0.5423, 0.5267], ["Zn", 0.0296, 0.7497, 0.3395], ["O", 0.3566, 0.781, 0.4741], ["O", 0.995, 0.3174, 0.5839], ["O", 0.2553, 0.8307, 0.0253], ["Sc", 0.8399, 0.5638, 0.3681], ["O", 0.452, 0.7764, 0.2156], ["O", 0.4785, 0.6363, 0.6341], ["Sc", 0.8836, 0.8915, 0.1377], ["O", 0.7176, 0.0303, 0.677], ["Zn", 0.6554, 0.0906, 0.0234], ["O", 0.1304, 0.406, 0.0134], ["N", 0.5773, 0.5171, 0.8696], ["Zn", 0.8243, 0.62, 0.1372], ["Zn", 0.3866, 0.6105, 0.4872], ["Zn", 0.0728, 0.4501, 0.4939], ["Zn", 0.7422, 0.5378, 0.8272], ["O", 0.6862, 0.1096, 0.4184], ["O", 0.8426, 0.4537, 0.2366], ["N", 0.6707, 0.616, 0.3875], ["O", 0.0939, 0.2621, 0.1909]]}, "structure_after_r2scan": {"lattice_angstrom": [[11.489, 0.011, -0.333], [0.011, 11.664, 0.031], [-0.333, 0.031, 11.591]], "sites_fractional": [["Sc", 0.6453, 0.9511, 0.4883], ["O", 0.8139, 0.9228, 0.4456], ["Zn", 0.901, 0.1808, 0.636], ["O", 0.967, 0.0864, 0.5197], ["Zn", 0.9048, 0.7842, 0.871], ["Sc", 0.1997, 0.3075, 0.3161], ["O", 0.1182, 0.4429, 0.7746], ["Zn", 0.6569, 0.6396, 0.5496], ["Zn", 0.8725, 0.2714, 0.902], ["Zn", 0.3629, 0.3454, 0.5187], ["Zn", 0.468, 0.0781, 0.608], ["O", 0.3513, 0.2692, 0.9545], ["O", 0.2181, 0.0768, 0.0757], ["O", 0.5394, 0.392, 0.5334], ["Zn", 0.3772, 0.4839, 0.2204], ["Sc", 0.8449, 0.4158, 0.6407], ["Zn", 0.9374, 0.9204, 0.5699], ["O", 0.5901, 0.871, 0.33], ["Sc", 0.8804, 0.0379, 0.8558], ["Zn", 0.2, 0.5676, 0.3456], ["N", 0.8752, 0.7248, 0.2619], ["Zn", 0.8445, 0.0818, 0.3929], ["O", 0.0055, 0.8067, 0.0188], ["O", 0.8721, 0.9061, 0.7316], ["O", 0.7806, 0.8618, 0.9523], ["Zn", 0.5898, 0.6858, 0.2698], ["O", 0.5554, 0.2955, 0.7829], ["Zn", 0.5473, 0.4731, 0.3829], ["O", 0.7492, 0.2673, 0.6016], ["O", 0.9494, 0.5572, 0.0532], ["Zn", 0.4545, 0.2596, 0.1109], ["O", 0.3587, 0.3992, 0.6865], ["O", 0.8654, 0.419, 0.8204], ["Zn", 0.549, 0.5804, 0.0367], ["O", 0.9047, 0.6422, 0.7919], ["O", 0.8768, 0.2912, 0.0692], ["O", 0.7045, 0.5212, 0.6579], ["N", 0.5225, 0.9923, 0.0133], ["O", 0.024, 0.7876, 0.5107], ["Sc", 0.6327, 0.8452, 0.0346], ["Zn", 0.6681, 0.1852, 0.731], ["O", 0.7337, 0.9397, 0.1677], ["O", 0.0104, 0.9774, 0.2274], ["Zn", 0.7619, 0.8312, 0.3131], ["Sc", 0.2197, 0.7551, 0.8561], ["Sc", 0.0146, 0.5154, 0.8926], ["Zn", 0.9819, 0.6585, 0.6319], ["Sc", 0.5377, 0.4498, 0.6908], ["Sc", 0.7419, 0.3142, 0.1974], ["Zn", 0.384, 0.0131, 0.103], ["O", 0.0821, 0.4446, 0.3094], ["O", 0.6663, 0.6771, 0.1189], ["Zn", 0.4805, 0.9591, 0.8559], ["O", 0.6287, 0.3378, 0.3189], ["O", 0.4625, 0.9435, 0.5053], ["Sc", 0.1923, 0.7971, 0.5792], ["O", 0.6432, 0.7992, 0.581], ["O", 0.4066, 0.0758, 0.7578], ["Zn", 0.1693, 0.0189, 0.2513], ["Sc", 0.4888, 0.6732, 0.8291], ["O", 0.142, 0.627, 0.9493], ["O", 0.2041, 0.1776, 0.6948], ["O", 0.322, 0.8379, 0.7232], ["O", 0.4898, 0.7483, 0.9811], ["Sc", 0.6174, 0.25, 0.4647], ["Sc", 0.2386, 0.0106, 0.7356], ["O", 0.1328, 0.6949, 0.7085], ["Sc", 0.4106, 0.844, 0.3524], ["Sc", 0.213, 0.255, 0.0514], ["N", 0.9626, 0.1762, 0.7982], ["O", 0.4455, 0.19, 0.4859], ["O", 0.3279, 0.6104, 0.8308], ["Zn", 0.3726, 0.2531, 0.7891], ["Zn", 0.6162, 0.0309, 0.2428], ["O", 0.1364, 0.9259, 0.841], ["Zn", 0.2633, 0.5033, 0.973], ["O", 0.1899, 0.5663, 0.5276], ["Zn", 0.3839, 0.1106, 0.3468], ["Sc", 0.9941, 0.4112, 0.148], ["N", 0.3932, 0.5393, 0.0749], ["Zn", 0.0829, 0.2828, 0.7462], ["Zn", 0.7039, 0.8847, 0.7226], ["Zn", 0.0884, 0.678, 0.0981], ["O", 0.1816, 0.9734, 0.5767], ["Sc", 0.1274, 0.941, 0.0074], ["O", 0.5571, 0.8334, 0.7806], ["Sc", 0.238, 0.5289, 0.6993], ["Sc", 0.1394, 0.1448, 0.527], ["O", 0.614, 0.2809, 0.0603], ["Sc", 0.4635, 0.8097, 0.6181], ["N", 0.3589, 0.4722, 0.3796], ["Sc", 0.9538, 0.1448, 0.1504], ["O", 0.8365, 0.1812, 0.2628], ["O", 0.2111, 0.1336, 0.3661], ["O", 0.9551, 0.0314, 0.0158], ["O", 0.1949, 0.3106, 0.4897], ["Zn", 0.3613, 0.7118, 0.0926], ["O", 0.1433, 0.6965, 0.2569], ["O", 0.3154, 0.3088, 0.1891], ["Zn", 0.5936, 0.3773, 0.9274], ["O", 0.3264, 0.9601, 0.2607], ["O", 0.7386, 0.1401, 0.8842], ["O", 0.4801, 0.1251, 0.2134], ["O", 0.9158, 0.5421, 0.5258], ["Zn", 0.0208, 0.7635, 0.3429], ["O", 0.3351, 0.7583, 0.4877], ["O", 0.987, 0.3256, 0.5913], ["O", 0.2559, 0.8245, 0.0229], ["Sc", 0.8338, 0.574, 0.3645], ["O", 0.4269, 0.7144, 0.2496], ["O", 0.4735, 0.6251, 0.6405], ["Sc", 0.8936, 0.8894, 0.1166], ["O", 0.6421, 0.0404, 0.6483], ["Zn", 0.618, 0.1221, 0.9891], ["O", 0.1163, 0.4001, 0.0115], ["N", 0.6007, 0.5353, 0.8777], ["Zn", 0.8245, 0.6215, 0.1309], ["Zn", 0.371, 0.5932, 0.4948], ["Zn", 0.0717, 0.4352, 0.4981], ["Zn", 0.7564, 0.5584, 0.8224], ["O", 0.6659, 0.0994, 0.3981], ["O", 0.8341, 0.4604, 0.2318], ["N", 0.6631, 0.5953, 0.3912], ["O", 0.0846, 0.2499, 0.1844]]}, "run_times": ["r²SCAN and HSE06 on the channel's crystal in our DFT code (4 atoms): 11 s on 16 vCPUs (Intel Xeon).", "melt, quench and vibrations of the glass with PET-MAD, 6 runs (124 atoms): 908 to 1,030 s each on 4 vCPUs (Intel Xeon).", "r²SCAN relaxation of the glass in our DFT code, 6 runs (124 atoms): 237 to 978 s each on 16 vCPUs (Intel Xeon).", "levels of the glass in our DFT code, once with HSE06 and twice with dielectric-dependent PBE0, 6 runs (124 atoms): 455 to 862 s each on 16 vCPUs (AMD EPYC, Intel Xeon).", "melt and quench of the insulator on the channel with PET-MAD, 10 runs (305 atoms): 1,320 to 2,034 s each on 16 vCPUs (AMD EPYC).", "r²SCAN relaxation of the stack in our DFT code, 10 runs (395 atoms): 341 to 749 s each on 16 vCPUs (AMD EPYC, Intel Xeon)."]}